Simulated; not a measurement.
{"series": "Competing phases: rutile TiO₂ with n times 1 Er for Ti and 1 Ta for Ti, in the lowest arrangement found, stress-free", "what_changes": "the share", "about": "These values are gathered from the members' own records, and the series may have further members that aren't given here. A pair of members is compared in the methods that have both. The methods disagree on it if two put it in opposite orders, each by more than any stated margin, and it's otherwise too close to tell if one is within that margin. Signs are counted likewise. A percentage is null where the mean size is within the margin. Agreement between methods doesn't show that they're right.", "quantities": [{"quantity": "the anatase phase's energy over the rutile one's, in meV per formula unit", "methods_and_checks": [{"for": ["n = 0"], "about": "DFT in VASP at 0 K, in small ordered cells, from structures that the learned potential PET-MAD proposed. Each functional has its own relaxations, but for HSE06, which is on the r²SCAN+rVV10 structures. Of the checks against measurements that bear on such cells, r²SCAN+rVV10 passed none and missed 1, as the members' records say. Every method here puts undoped anatase, brookite and α-PbO₂-type TiO₂ below rutile, though all three are measured to lie above it."}, {"for": ["n = 1 in 16 formula units, Ti₁₄ErTaO₃₂", "n = 1 in 8 formula units, Ti₆ErTaO₁₆"], "about": "DFT in VASP at 0 K, in small ordered cells, from structures that the learned potential PET-MAD proposed. Each functional has its own relaxations, but for HSE06, which is on the r²SCAN+rVV10 structures. Of the checks against measurements that bear on such cells, r²SCAN+rVV10 passed none and missed 1, as the members' records say. A doped cell is one arrangement in one shape of cell, either of which can decide the sign of a change. Every method here puts undoped anatase, brookite and α-PbO₂-type TiO₂ below rutile, though all three are measured to lie above it."}], "members": [{"member": "n = 0", "r²SCAN+rVV10": -4.3, "PBEsol": -62.8, "LDA": -34.6, "HSE06": -91.3}, {"member": "n = 1 in 16 formula units, Ti₁₄ErTaO₃₂", "r²SCAN+rVV10": 7.7, "PBEsol": -52.7, "LDA": -22.6, "HSE06": -85.4}, {"member": "n = 1 in 8 formula units, Ti₆ErTaO₁₆", "note": "As the cell repeats, its added Er and Ta atoms form endless rows of sites under 4.7 Å apart. ", "r²SCAN+rVV10": -2.9, "PBEsol": -61.5, "LDA": -33.3, "HSE06": -94.7}], "agreement": {"margin": 1.5, "all methods": {"on_each_member's_sign": {"agree": 2, "disagree": 1}, "on_each_pair's_order": {"agree": 2, "disagree": 0, "too_close_to_tell": 1}}, "PBEsol against r²SCAN+rVV10": {"on_each_member's_sign": {"agree": 2, "disagree": 1}, "on_each_pair's_order": {"agree": 2, "disagree": 0, "too_close_to_tell": 1}, "mean_difference": -59.2, "mean_absolute_difference_as_percent_of_the_mean_size": 1191.3, "mean_absolute_difference_in_changes_between_members_as_percent_of_their_mean_size": 15.8}, "LDA against r²SCAN+rVV10": {"on_each_member's_sign": {"agree": 2, "disagree": 1}, "on_each_pair's_order": {"agree": 2, "disagree": 0, "too_close_to_tell": 1}, "mean_difference": -30.3, "mean_absolute_difference_as_percent_of_the_mean_size": 610.7, "mean_absolute_difference_in_changes_between_members_as_percent_of_their_mean_size": 0.8}, "HSE06 against r²SCAN+rVV10": {"on_each_member's_sign": {"agree": 2, "disagree": 1}, "on_each_pair's_order": {"agree": 2, "disagree": 0, "too_close_to_tell": 1}, "mean_difference": -90.6, "mean_absolute_difference_as_percent_of_the_mean_size": 1824.8, "mean_absolute_difference_in_changes_between_members_as_percent_of_their_mean_size": 50.8}}}, {"quantity": "the α-PbO₂-type phase's energy over the rutile one's, in meV per formula unit", "methods_and_checks": [{"for": ["n = 0"], "about": "DFT in VASP at 0 K, in small ordered cells, from structures that the learned potential PET-MAD proposed. Each functional has its own relaxations, but for HSE06, which is on the r²SCAN+rVV10 structures. Of the checks against measurements that bear on such cells, r²SCAN+rVV10 passed none and missed 1, as the members' records say. Every method here puts undoped anatase, brookite and α-PbO₂-type TiO₂ below rutile, though all three are measured to lie above it."}, {"for": ["n = 1 in 16 formula units, Ti₁₄ErTaO₃₂", "n = 1 in 8 formula units, Ti₆ErTaO₁₆"], "about": "DFT in VASP at 0 K, in small ordered cells, from structures that the learned potential PET-MAD proposed. Each functional has its own relaxations, but for HSE06, which is on the r²SCAN+rVV10 structures. Of the checks against measurements that bear on such cells, r²SCAN+rVV10 passed none and missed 1, as the members' records say. A doped cell is one arrangement in one shape of cell, either of which can decide the sign of a change. Every method here puts undoped anatase, brookite and α-PbO₂-type TiO₂ below rutile, though all three are measured to lie above it."}], "members": [{"member": "n = 0", "r²SCAN+rVV10": -26.6, "PBEsol": -22.4, "LDA": -28.5, "HSE06": -6.2}, {"member": "n = 1 in 16 formula units, Ti₁₄ErTaO₃₂", "r²SCAN+rVV10": -49.3, "PBEsol": -42.1, "LDA": -50.6, "HSE06": -30.9}, {"member": "n = 1 in 8 formula units, Ti₆ErTaO₁₆", "note": "As the cell repeats, its added Er and Ta atoms form endless rows of sites under 4.7 Å apart. The α-PbO₂-type cell is partly rebuilt, since its framework has 4 bonds that the ideal phase lacks. ", "r²SCAN+rVV10": -83.2, "PBEsol": -73.1, "LDA": -114.4, "HSE06": -37.0}], "agreement": {"margin": 1.5, "all methods": {"on_each_member's_sign": {"agree": 3, "disagree": 0}, "on_each_pair's_order": {"agree": 3, "disagree": 0}}, "PBEsol against r²SCAN+rVV10": {"on_each_member's_sign": {"agree": 3, "disagree": 0}, "on_each_pair's_order": {"agree": 3, "disagree": 0}, "mean_difference": 7.17, "mean_absolute_difference_as_percent_of_the_mean_size": 13.5, "mean_absolute_difference_in_changes_between_members_as_percent_of_their_mean_size": 10.4}, "LDA against r²SCAN+rVV10": {"on_each_member's_sign": {"agree": 3, "disagree": 0}, "on_each_pair's_order": {"agree": 3, "disagree": 0}, "mean_difference": -11.5, "mean_absolute_difference_as_percent_of_the_mean_size": 21.6, "mean_absolute_difference_in_changes_between_members_as_percent_of_their_mean_size": 52.8}, "HSE06 against r²SCAN+rVV10": {"on_each_member's_sign": {"agree": 3, "disagree": 0}, "on_each_pair's_order": {"agree": 3, "disagree": 0}, "mean_difference": 28.3, "mean_absolute_difference_as_percent_of_the_mean_size": 53.4, "mean_absolute_difference_in_changes_between_members_as_percent_of_their_mean_size": 49.1}}}]}